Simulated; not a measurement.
{"material": "amorphous Nb₆₉Al₃₁ oxide", "family": "optical oxide films and glasses", "design": {"base": "Nb", "second": "Al", "second_percent": 31, "third": null, "third_percent": 0, "fourth": null, "fourth_percent": 0}, "nominal_atomic_percent": {"Al": 9.72, "Nb": 21.63, "O": 68.65}, "method": "One cell of this glass, which learned potentials quenched from the melt and DFT then relaxed. One cell's values scatter about the glass's. Springs kept the hot anions from pairing. So fast a quench leaves more disorder than a real glass has, and the composition may really crystallise or unmix. VASP then calculated the cells in r²SCAN+rVV10 at one k-point, without spin. A cell counts as relaxed if no force is over 0.15 eV/Å. A learned potential proposes how the ions follow a strain or a field, and directions in which it slides are pinned. That can leave one cell's modulus a fifth too high. The moduli are Voigt's averages, an upper bound. Neighbours are counted within 1.32 times the cation's usual distance to its three nearest anions, and their means are over the cations. The mean bond length averages each kind of bond's median. The formation energy is from the elements' crystals and molecules, whose runs had their own cutoff and k-meshes, with no correction. The electrons' responses are plain r²SCAN's. The spectrum is of independent electrons on a finer mesh, with the empty bands raised by HSE06's shift. Tauc's line is fitted where α is 30,000 to 200,000 per cm, and no gap is given where it ends well below the cells' lowest transitions. The index is at 633 nm, from ε∞ in a finite field, with that spectrum's dispersion.", "check_against_measurements": {"summary": "Against measurements on dense films and bulk glasses of oxides and oxynitrides, this method's mean error, and its root-mean-square error in a change, were: density 1% low and 5% (45 cases); Young's modulus 18% low and 21% (29 cases); index 1% high and 3% (34 cases); dielectric constant κ 3% low and 37% (76 cases); Tauc gap 13% low and 23% (31 cases, and 1 with no value). Over amorphous materials of all sorts, they were 1% high and 2% for 50 bond lengths, and 1% high and 13% for 53 coordination numbers. No formation energy or thermal conductivity was compared.", "properties": {"density": {"bar": "met", "least_change_taken_as_resolved": "12%"}, "Young's modulus": {"bar": "missed, with an error in a change of 21% (23% among films), against a bar of 11% and 64% for predicting no change", "least_change_taken_as_resolved": "26%"}, "refractive index": {"bar": "missed, with an error in a change of 4.1% among films, against a bar of 3.5% and 19% for predicting no change", "least_change_taken_as_resolved": "7%"}, "dielectric constant κ": {"bar": "missed, with an error in a change of 37% (45% among films), against a bar of 15% and 90% for predicting no change", "least_change_taken_as_resolved": "57%"}, "Tauc gap": {"bar": "missed, with an error in a change of 23%, against a bar of 9% and 39% for predicting no change", "least_change_taken_as_resolved": "26%"}, "mean bond length": {"bar": "missed, with an error in a change of 2.7% among films, against a bar of 2% and 22% for predicting no change", "least_change_taken_as_resolved": "4%"}, "mean coordination number": {"bar": "missed, with an error in a change of 13% (15% among films), against a bar of 10% and 69% for predicting no change", "least_change_taken_as_resolved": "17%"}}}, "atoms_in_the_cell": {"Al": 10, "Nb": 22, "O": 70}, "density_g_per_cm3": 3.974, "youngs_modulus_gpa": 68.587, "mean_coordination": 5.094, "mean_bond_length_angstrom": 1.9, "formation_energy_ev_per_atom": -2.938, "static_dielectric_constant": 18.177, "refractive_index": 2.02, "tauc_gap_ev": 4.225, "bulk_modulus_gpa": 51.652, "shear_modulus_gpa": 26.819, "electronic_dielectric_constant": 3.898, "hse06_gap_between_levels_at_gamma_ev": 4.188, "failures": [], "structure_from_the_learned_potential": {"cubic_cell_side_angstrom": 11.31, "positions_angstrom": {"Al": [[3.159, 6.776, 3.039], [6.193, 8.401, 10.929], [8.628, 4.376, 6.988], [0.339, 10.985, 2.913], [7.79, 2.568, 4.938], [8.368, 7.459, 1.85], [9.139, 9.251, 3.614], [10.797, 1.198, 8.833], [1.101, 8.708, 3.936], [8.127, 5.872, 4.171]], "Nb": [[9.574, 3.348, 11.194], [3.656, 4.337, 7.837], [8.616, 0.077, 1.291], [4.019, 9.893, 7.323], [0.681, 3.828, 6.828], [8.154, 7.697, 8.002], [5.203, 6.941, 5.661], [10.622, 6.846, 6.176], [2.274, 3.718, 3.901], [3.45, 10.179, 2.6], [4.425, 1.709, 5.33], [1.107, 0.394, 5.952], [7.76, 10.689, 9.457], [5.582, 1.892, 2.438], [6.096, 5.501, 1.535], [4.984, 0.237, 10.631], [2.935, 7.518, 9.74], [6.639, 4.562, 9.566], [10.796, 2.515, 3.256], [8.918, 10.99, 6.434], [1.874, 10.965, 10.946], [10.722, 6.883, 10.721]], "O": [[3.228, 0.712, 10.055], [2.159, 5.326, 3.047], [9.896, 7.405, 0.977], [7.048, 6.267, 9.151], [8.34, 1.404, 6.155], [0.449, 5.664, 7.2], [4.889, 3.756, 9.073], [10.79, 10.716, 6.303], [3.07, 8.33, 8.068], [1.421, 10.889, 1.518], [4.761, 5.614, 6.895], [6.885, 7.378, 0.862], [7.879, 4.277, 5.375], [2.024, 9.325, 10.272], [10.423, 2.626, 9.749], [10.246, 0.547, 2.1], [7.058, 0.747, 2.235], [7.552, 3.718, 8.189], [8.49, 9.56, 1.986], [8.484, 10.348, 4.766], [8.629, 1.735, 0.327], [4.889, 8.844, 6.115], [0.273, 3.525, 4.718], [0.475, 1.583, 7.322], [1.938, 3.549, 8.235], [4.045, 3.068, 3.708], [7.942, 5.659, 2.359], [4.227, 0.57, 3.194], [6.577, 0.842, 9.631], [10.886, 9.427, 3.364], [9.3, 0.308, 8.502], [4.746, 9.13, 3.014], [4.666, 0.141, 6.248], [10.318, 5.108, 10.615], [7.853, 4.147, 10.98], [7.754, 9.942, 7.597], [4.536, 7.869, 10.6], [6.149, 3.642, 2.192], [4.901, 10.311, 8.881], [10.479, 3.363, 1.554], [9.887, 7.733, 9.35], [6.303, 10.188, 11.192], [5.079, 1.636, 0.614], [0.07, 0.874, 4.225], [10.161, 3.55, 7.019], [2.247, 8.242, 2.682], [1.316, 6.957, 10.683], [8.96, 10.572, 10.889], [0.448, 0.316, 10.005], [2.245, 10.618, 6.922], [1.44, 2.604, 2.661], [9.557, 8.336, 6.691], [0.695, 7.726, 5.274], [3.645, 6.939, 4.702], [6.205, 1.948, 4.463], [3.821, 10.525, 0.716], [6.855, 7.491, 6.806], [4.578, 6.253, 2.17], [4.529, 2.891, 6.666], [8.548, 7.641, 3.632], [9.055, 6.021, 7.434], [9.014, 2.521, 3.699], [1.843, 10.356, 4.074], [6.388, 6.266, 4.45], [2.385, 4.301, 5.842], [7.352, 8.694, 9.59], [9.829, 5.88, 4.861], [3.154, 5.816, 9.003], [5.498, 5.123, 11.189], [2.438, 1.646, 5.288]]}}, "structure_relaxed_by_dft": {"cubic_cell_side_angstrom": 11.279, "positions_angstrom": {"Al": [[3.126, 6.762, 3.041], [6.146, 8.412, 10.933], [8.61, 4.372, 6.976], [0.322, 10.961, 2.915], [7.782, 2.558, 4.948], [8.362, 7.456, 1.855], [9.109, 9.224, 3.617], [10.763, 1.183, 8.801], [1.101, 8.698, 3.956], [8.109, 5.843, 4.145]], "Nb": [[9.534, 3.333, 11.124], [3.641, 4.311, 7.793], [8.56, 0.076, 1.297], [4.041, 9.844, 7.314], [0.672, 3.787, 6.795], [8.117, 7.669, 7.989], [5.214, 6.895, 5.614], [10.59, 6.822, 6.171], [2.271, 3.707, 3.906], [3.445, 10.165, 2.591], [4.434, 1.685, 5.318], [1.114, 0.363, 5.924], [7.712, 10.652, 9.439], [5.544, 1.937, 2.442], [6.074, 5.541, 1.555], [4.966, 0.279, 10.589], [2.926, 7.481, 9.727], [6.593, 4.538, 9.517], [10.764, 2.502, 3.218], [8.893, 10.929, 6.426], [1.867, 10.936, 10.925], [10.675, 6.884, 10.685]], "O": [[3.212, 0.71, 9.994], [2.122, 5.316, 3.047], [9.898, 7.405, 0.99], [7.048, 6.249, 9.108], [8.324, 1.382, 6.155], [0.453, 5.622, 7.179], [4.861, 3.708, 9.059], [10.768, 10.663, 6.277], [3.073, 8.319, 8.068], [1.408, 10.867, 1.53], [4.795, 5.583, 6.865], [6.862, 7.398, 0.892], [7.847, 4.279, 5.366], [2.01, 9.285, 10.27], [10.393, 2.637, 9.673], [10.198, 0.562, 2.127], [7.029, 0.767, 2.225], [7.525, 3.698, 8.155], [8.474, 9.514, 1.977], [8.445, 10.33, 4.747], [8.639, 1.685, 0.285], [4.916, 8.801, 6.103], [0.299, 3.508, 4.712], [0.473, 1.554, 7.306], [1.942, 3.506, 8.208], [4.048, 3.069, 3.683], [7.963, 5.643, 2.322], [4.206, 0.586, 3.208], [6.569, 0.878, 9.602], [10.853, 9.401, 3.375], [9.275, 0.271, 8.48], [4.763, 9.134, 2.988], [4.672, 0.132, 6.255], [10.2, 5.128, 10.573], [7.782, 4.055, 10.926], [7.703, 9.89, 7.577], [4.504, 7.867, 10.609], [6.135, 3.668, 2.195], [4.933, 10.285, 8.874], [10.457, 3.337, 1.514], [9.838, 7.753, 9.321], [6.277, 10.201, 11.185], [5.049, 1.669, 0.619], [0.074, 0.881, 4.222], [10.126, 3.522, 6.976], [2.242, 8.246, 2.691], [1.298, 6.899, 10.634], [8.91, 10.503, 10.861], [0.439, 0.306, 9.983], [2.264, 10.561, 6.882], [1.444, 2.58, 2.662], [9.532, 8.323, 6.674], [0.704, 7.7, 5.282], [3.628, 6.919, 4.696], [6.209, 1.942, 4.451], [3.798, 10.532, 0.708], [6.889, 7.41, 6.712], [4.519, 6.271, 2.136], [4.562, 2.89, 6.631], [8.512, 7.618, 3.647], [9.064, 5.998, 7.441], [8.998, 2.552, 3.703], [1.83, 10.348, 4.095], [6.341, 6.206, 4.335], [2.415, 4.305, 5.845], [7.271, 8.666, 9.567], [9.81, 5.853, 4.849], [3.182, 5.801, 8.948], [5.505, 5.168, 11.166], [2.439, 1.66, 5.296]]}}, "run_times": ["melt and quench on the learned potential PET-MAD-S 1.6 (with VASP's single points, to correct its pressure), 6 runs (102 atoms): 6,811 to 16,386 s each on 4 vCPUs (AMD EPYC).", "r²SCAN+rVV10 relaxation in VASP, 6 runs (102 atoms): 382 to 1,905 s each on 16 vCPUs (AMD EPYC, Intel Xeon).", "r²SCAN response to a field in VASP, 4 runs (102 atoms): 2,357 to 4,328 s each on 16 vCPUs (AMD EPYC).", "r²SCAN+rVV10 force constants in VASP, 4 runs (102 atoms): 548 to 1,083 s each on 16 vCPUs (AMD EPYC).", "r²SCAN+rVV10 elastic constants in VASP, 5 runs (102 atoms): 969 to 2,019 s each on 16 vCPUs (AMD EPYC, Intel Xeon).", "HSE06 levels in VASP, 4 runs (102 atoms): 232 to 569 s each on 16 vCPUs (AMD EPYC).", "r²SCAN optical spectrum in VASP, 4 runs (102 atoms): 478 to 1,546 s each on 16 vCPUs (AMD EPYC, Intel Xeon).", "r²SCAN response to a field in VASP (again, by damped steps, as the Born charges had missed their sum rule) (102 atoms): 6,676 s on 16 vCPUs (AMD EPYC).", "r²SCAN+rVV10 elastic constants in VASP, with no result: 1,261 s on 16 vCPUs (AMD EPYC)."]}